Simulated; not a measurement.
{"step": "Rh(C2H4)2(acac)* → Rh(C2H4)(acac)* + C2H4*", "abbreviations": {"acac": "acetylacetonate, C5H7O2"}, "face": "Rh(111)", "about": "Part of a network of reactions for the thermal atomic layer deposition of Rh on itself. The slab was cut from the crystal at rev-vdW-DF2's lattice (a = 3.811 Å), and is 6.6 Å thick, with its lowest 50% of atoms held. In rev-vdW-DF2's tests of this slab with Cl, CO and an adatom, a finer k-mesh than the energies' moved an energy of adsorption by up to 0.01 eV (0.6%), a wider cell (where the site was the same) by 0.04 eV (2.1%), and more held layers by 0.06 eV (3.0%), where the percentages are of those energies' mean size. The clean slab has no moment in rev-vdW-DF2, but r²SCAN+rVV10 has a magnetic state that is 3 meV an atom lower, which isn't used.", "method": "Plane-wave PAW DFT in our DFT code. rev-vdW-DF2 made the structures and vibrations, from starts that learned potentials proposed, and r²SCAN+rVV10, optB88-vdW and RPBE are single points on those structures. optB88-vdW is close kin to rev-vdW-DF2, so their agreement shows little, and RPBE has no dispersion, so it binds large fragments too weakly. A star marks what is adsorbed. Each fragment is alone in its cell on a clean face, where a film that grows is crowded and rough. Energies are electronic, with no zero-point energy unless they say so. The slab is Rh100, with its lowest 50 atoms held, in a cell of 1.57 nm² by 25 Å, with a dipole correction. Its k-mesh is 2×2 shifted for structures and 3×3 for energies, which are extrapolated from a Gaussian smearing of 0.2 eV. Each energy had a search for lower electronic states. rev-vdW-DF2's also tested for a magnet, and the other methods have spin only where it found one. Wavenumbers are with the slab held still, so by the reduced mass the stretch of a bond to one of its atoms is too low, by up to about half where that atom is much the lighter. Reactants and products are each at their lowest found, and apart, from runs that aren't among those timed here. For a metal complex that any cycle doses, a whole silane, H2, O2, O3 and N2O, that is only among the forms in which it lands from the gas. Free molecules and solids were relaxed in rev-vdW-DF2 too, in cells and meshes of their own, and each method has one cutoff for them and the slab. Atoms count as bonded within 1.22 times the sum of their covalent radii plus 0.1 Å, and hollows of different stacking aren't told apart.", "search": "The learned potential PET-MAD began 32 scans, and refined the lowest, which it also tried at 24 other places. Another learned potential climbed from 32 copies of the lowest tops. DFT tried 3 of the lowest paths, and a lower one may exist. Moves between sites and conformers are taken to be faster than the step. One calculator jumped between all these structures, which is the likely cause of any warning on its trajectory's energy.", "known_errors": ["Against 15 barriers of small molecules on Ru, Rh, Ir and NiAl, derived from measurements (three are those of functionals that match molecular beams, one of them RPBE), the mean absolute error was 0.41 eV (46% of the mean size) in rev-vdW-DF2, 0.50 (55%) in r²SCAN+rVV10, 0.35 (39%) in optB88-vdW and 0.16 (18%) in RPBE. On average rev-vdW-DF2 put the 7 from the gas 0.56 eV (77%) too low, the 5 splittings on the surface 0.29 eV (31%) too low and the 3 recombinations 0.28 eV (22%) too high. In rev-vdW-DF2, 29 differences between them of over 0.2 eV (0.87 on average) were 58% off, and 86% had the right sign. So rev-vdW-DF2 missed our pass mark (0.2 eV and 25%, with differences under 50% off and 85% right in sign). RPBE met it. Trends between faces are barely tested. No measured case had a halogen, a precursor or a large ligand, or was on Mo or a silicide.", "In all 26 whole reactions that were checked against tabulated enthalpies (of metal halides, carbonyls and RuO₄), all four methods put the way from the gaseous precursor to the film too far uphill, by a mean 1.6 to 1.9 eV a molecule (47% to 57% of the mean size). Their spread doesn't show this error, and how it's shared among the steps is unknown.", "A random 162 steps were searched again on PET-MAD alone, about three times as hard and from another seed. In rev-vdW-DF2 its top was over 0.1 eV lower (about 14% of a typical barrier) in 24, and that much higher in 11. Only 10 of the lower ones were converged saddles that lead to the products, and those were at most 0.5 eV lower.", "As a test of the program alone, VASP made r²SCAN+rVV10 single points on the same structures for 1099 steps of smaller fragments without spin. Its barriers differed from our DFT code's by a mean 0.004 eV (0.6% of their mean size), and by at most 0.03."], "outcome": "The top is a saddle that was converged on DFT's forces, with a negative curvature along its mode. DFT relaxations from its two sides gave the structures before and after it. Those could stop at 0.05 eV/Å, so either may be a shelf and no true minimum. It's the highest point of a path of several stages, not all of which DFT followed. The reactants are still whole on both sides of this saddle, so it only changes how they're bound. A further search went on from there towards the products, and its top lies 0.05 eV lower in rev-vdW-DF2.", "top_above_the_reactants_eV": {"rev-vdW-DF2": 0.38, "r²SCAN+rVV10": 0.44, "optB88-vdW": 0.43, "RPBE": 0.51, "range": "0.13 eV, 30% of their mean size (0.06 eV without RPBE)"}, "top_above_the_free_molecule_eV": {"rev-vdW-DF2": -2.08, "r²SCAN+rVV10": -2.67, "optB88-vdW": -2.06, "RPBE": 0.98, "range": "3.65 eV, 187% of their mean size (0.61 eV without RPBE)", "signs": "differ, but only by RPBE's"}, "reaction_energy_eV": {"rev-vdW-DF2": -0.13, "r²SCAN+rVV10": -0.14, "optB88-vdW": -0.09, "RPBE": -0.2, "range": "0.11 eV, 79% of their mean size (0.05 eV without RPBE)", "signs": "agree"}, "rates": {"about": "By transition-state theory, at kT/h over the highest in free energy of the top and the two sides, with no tunnelling, diffusion or count of equivalent paths. Where two fragments meet, a constant is per site, and is to be multiplied by both coverages. The adsorbate's atoms vibrate harmonically on a rigid slab, with imaginary modes and those under 50 cm⁻¹ raised to that, which understates the entropy of what is loosely bound.", "°C": [200, 300, 400], "forward": {"rev-vdW-DF2_zero_point_change_to_the_top_eV": -0.06, "rev-vdW-DF2_prefactor_over_the_top_at_300_°C_per_s": "6.6e+12", "log10_rate_constant_per_s": {"rev-vdW-DF2": [9.3, 10.0, 10.4], "r²SCAN+rVV10": [8.7, 9.4, 10.0], "optB88-vdW": [8.8, 9.6, 10.1], "RPBE": [8.0, 8.9, 9.5], "range": [1.3, 1.1, 0.9], "range_without_RPBE": [0.6, 0.6, 0.4]}}, "backward": {"rev-vdW-DF2_zero_point_change_to_the_top_eV": 0.02, "rev-vdW-DF2_prefactor_over_the_top_at_300_°C_per_s": "2.4e+11", "log10_rate_constant_per_s": {"rev-vdW-DF2": [5.7, 6.7, 7.3], "r²SCAN+rVV10": [4.9, 6.0, 6.8], "optB88-vdW": [5.7, 6.7, 7.3], "RPBE": [3.6, 5.0, 5.9], "range": [2.1, 1.7, 1.4], "range_without_RPBE": [0.8, 0.7, 0.5]}}, "from_the_gas": {"about": "Of an ideal gas that is trapped at every collision, and then either leaves or takes this step, on 15 sites a nm².", "collisions_per_site_and_s_at_10_Pa": [5000.0, 4600.0, 4200.0], "log10_chance_per_collision": {"rev-vdW-DF2": [0.0, 0.0, 0.0], "r²SCAN+rVV10": [0.0, 0.0, 0.0], "optB88-vdW": [0.0, 0.0, 0.0], "RPBE": [-17.0, -15.3, -14.0], "range": [17.0, 15.3, 14.0], "range_without_RPBE": [0.0, 0.0, 0.0]}}}, "in_rev-vdW-DF2": {"apart": {"Rh(C2H4)2(acac)*": "Rh to 2 Rh; C to 1 Rh (×3); O to 1 Rh (×2)", "Rh(C2H4)(acac)*": "Rh to 3 Rh; C to 1 Rh (×3); O to 1 Rh", "C2H4*": "C to 1 Rh (×2)"}, "along_the_path": {"before": {"eV_against_the_top_on_the_structures_mesh": -0.4, "parting_Rh1–C5_Å": 2.14, "bonded": "Rh to 2 Rh; C to 1 Rh (×3); O to 1 Rh (×2)"}, "top": {"eV_against_the_top_on_the_structures_mesh": 0.0, "parting_Rh1–C5_Å": 2.12, "bonded": "Rh to 3 Rh; C to 1 Rh (×4); O to 1 Rh (×2)"}, "after": {"eV_against_the_top_on_the_structures_mesh": -0.3, "parting_Rh1–C5_Å": 2.12, "bonded": "Rh to 3 Rh; C to 1 Rh (×4); O to 1 Rh (×2)"}}, "at_the_top": {"bonds_to_the_slab_Å": {"Rh1–Rh(s)": [2.71, 2.72, 3.06], "C11–Rh(s)": [2.25], "C18–Rh(s)": [2.2], "O19–Rh(s)": [2.12], "C20–Rh(s)": [2.19], "C22–Rh(s)": [2.13], "O27–Rh(s)": [2.17]}, "own_bonds_Å": {"Rh1–C2": 2.15, "Rh1–C5": 2.12, "C2–C5": 1.42, "Rh1–C8": 2.07, "C8–C11": 1.44, "C14–C18": 1.51, "Rh1–O19": 2.17, "C18–O19": 1.37, "C18–C20": 1.44, "C20–C22": 1.48, "C22–C23": 1.52, "Rh1–O27": 2.23, "C22–O27": 1.38}, "bader_charge_e": -0.46, "bader_charges_e": {"Rh1": 0.59, "C2": -0.09, "C5": -0.09, "C8": -0.07, "C11": -0.16, "C14": 0.03, "C18": 0.5, "O19": -0.99, "C20": -0.09, "C22": 0.48, "C23": 0.03, "O27": -0.99}, "work_function_eV": {"clean": 5.42, "with_it": 4.43}, "d_band_centre_of_the_bonded_atoms_when_clean_eV": -1.77, "largest_move_of_a_slab_atom_Å": 0.16, "wavenumbers_cm-1": "195i 52 74 75 85 102 123 138 158 158 182 204 219 223 233 240 245 280 284 305 346 377 394 415 458 478 493 503 553 573 631 692 786 793 813 825 845 868 886 908 932 935 949 987 993 995 1025 1062 1139 1141 1178 1186 1191 1199 1242 1336 1340 1344 1387 1399 1409 1410 1417 1418 1429 1474 2811 2888 2897 2942 2961 2975 2979 2989 3018 3020 3033 3034 3056 3069 3119", "structure_Å": "Rh1 0.00 0.00 2.34; C2 0.81 0.86 4.14; H3 0.67 0.23 5.02; H4 0.43 1.88 4.22; C5 1.85 0.59 3.21; H6 2.28 1.42 2.64; H7 2.52 -0.26 3.34; C8 0.04 -1.72 3.50; H9 0.88 -1.70 4.20; H10 -0.94 -1.72 3.99; C11 0.20 -2.55 2.34; H12 -0.67 -3.20 2.12; H13 1.18 -3.04 2.26; C14 -1.84 3.86 2.95; H15 -1.55 3.66 4.00; H16 -2.83 4.32 2.93; H17 -1.10 4.57 2.53; C18 -1.81 2.55 2.18; O19 -0.53 2.08 2.04; C20 -3.02 1.76 2.16; H21 -3.88 2.28 2.60; C22 -3.24 0.31 2.06; C23 -4.22 -0.29 3.05; H24 -3.78 -0.27 4.06; H25 -5.16 0.27 3.06; H26 -4.44 -1.34 2.78; O27 -2.13 -0.49 1.89; Rh(s) 0.08 -2.12 0.13; Rh(s) -1.31 0.15 -0.02; Rh(s) 1.42 0.22 0.03; Rh(s) -2.68 2.59 0.16; Rh(s) 0.04 2.55 0.05; Rh(s) -4.03 0.23 0.09"}}, "notes": ["Rh(C2H4)2(acac)* is taken as it lands from the gas, with no full bond from its Rh to the slab. A form with one may be much lower, and may be the one in which it lands on another face.", "Whatever has over nine atoms other than H is in a wider cell than the rest. Each energy is taken against its own cell's clean slab.", "In RPBE the reactant lies above the free molecule at this structure, so that method's rates here mean little."], "doubts": ["Some of these results are doubtful; see the notes after them."], "notes_on_the_results": {"doubts": ["On PET-MAD the molecule broke as it landed in 12 of 112 tries, so it probably also has a faster way to split than this one."]}, "run_times": ["a search for a fragment's poses with the learned potential PET-MAD (127 atoms): 2,050 s on 16 vCPUs (AMD EPYC).", "a search for a step's saddles with the learned potential PET-MAD, 2 runs (127 atoms): 2,469 to 3,416 s each on 16 vCPUs (AMD EPYC).", "rev-vdW-DF2 search for a saddle and its ends in our DFT code, with the learned potential PET-MAD choosing the steps, 2 runs (127 atoms): 2,692 to 4,763 s each on 16 vCPUs (AMD EPYC).", "rev-vdW-DF2 relaxation of a slab in our DFT code (100 atoms): 59 s on 16 vCPUs (AMD EPYC).", "rev-vdW-DF2 single point on a slab in our DFT code, with a search for lower electronic states, 3 runs (100 to 127 atoms): 37 to 1,399 s each on 16 vCPUs (AMD EPYC).", "r²SCAN+rVV10 single point on a slab in our DFT code, with a search for lower electronic states, 2 runs (100 to 127 atoms): 352 to 625 s each on 16 vCPUs (AMD EPYC).", "optB88-vdW single point on a slab in our DFT code, with a search for lower electronic states, 2 runs (100 to 127 atoms): 75 to 208 s each on 16 vCPUs (AMD EPYC).", "RPBE single point on a slab in our DFT code, with a search for lower electronic states, 2 runs (100 to 127 atoms): 57 to 151 s each on 16 vCPUs (AMD EPYC).", "searches for saddles and their ends with a learned potential, and not DFT (127 atoms): 16 s on one shared H100.", "rev-vdW-DF2 force constants of an adsorbate by finite differences in our DFT code, 5 runs (127 atoms): 1,696 to 2,478 s each on 16 vCPUs (AMD EPYC, Intel Xeon)."]}